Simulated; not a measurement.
{"formula": "Mn4SnO8", "space_group": "C2/m", "property": "Bader charges", "method": {"name": "r²SCAN+U (U = 1.7 eV on Mn), with Bader's analysis of the density", "program": "our DFT code", "known_error": "In our tests on over 100 crystals, our DFT code's and VASP's mean charges of an element differed by 0.01 e in the median, and by about 0.3 e at most, in perchlorates, where our DFT code's match a calculation with all the electrons."}, "notes": ["A Bader charge is not an oxidation state: in a salt it's usually smaller, and in an alloy it also counts how the atoms share the space.", "Our own script averages the atoms' charges, and gives any maximum of the density on a bond between two like atoms of a non-metal or metalloid to those atoms.", "The values leave out spin–orbit coupling.", "The remaining notes are on the crystal's structure and ground state.", "In our tests on oxides, the gap in r²SCAN with a U missed measured ones by 0.5 eV on average, and was about as often too wide as too narrow.", "r²SCAN+U can choose the wrong magnetic order, or give one to a crystal that really has none."], "caution": "The crystal's structure or ground state is in some doubt; see the notes after the results.", "structure": {"cell": {"a": 10.165, "b": 5.627, "c": 5.558, "beta": 91.45}, "sites": [["Mn", "4g", 0, 0.2591, 0], ["Mn", "4i", 0.283, 0, 0.443], ["Sn", "2c", 0, 0, 0.5], ["O", "4i", -0.0836, 0, 0.1664], ["O", "4i", 0.5901, 0, 0.84], ["O", "8j", 0.1425, 0.233, 0.3773]], "relaxed_in": "r²SCAN+U (U = 1.7 eV on Mn)", "starting_structure": "a calculated one from the Alexandria database"}, "values": {"mean_charges_e": {"Mn": 1.81, "Sn": 2.54, "O": -1.22}, "mean_basin_volumes_Å3": {"Mn": 9.0, "Sn": 9.7, "O": 14.2}}, "ground_state": {"method": "r²SCAN+U", "program": "our DFT code", "energy_above_hull_meV_per_atom": 92, "magnetic_order": "antiferromagnetic"}, "notes_on_the_results": {"notes": ["The remaining notes are on the crystal's structure and ground state.", "The crystal's relaxation moved far from the starting structure.", "In its magnetic order, a distortion strains the crystal by up to 0.2%, which is averaged out in the structure that is given."]}, "run_times": {"this_property": ["Our DFT code, r²SCAN+U single point with Bader charges (13 atoms, 288 k-points, spin-polarised): 52 s on 16 vCPUs (AMD EPYC)."]}}